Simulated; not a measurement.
{"formula": "HfTi3O8", "space_group": "P-1", "property": "point defect", "of": {"defect": "Al on Hf's site"}, "method": {"name": "r²SCAN supercell at one k-point, searched from several starting structures in PBEsol, relaxed in VASP, given its energies by single points in our DFT code, corrected for its size, and set against HSE06's band edges", "program": "VASP 6.6.1 for the supercells' structures, with our DFT code for their energies, our DFT code for the band edges and the permittivity, and pydefect 0.10.1 for the correction", "known_error": "Twenty-four acceptors' levels were 0.26 eV from measured ones on average, and mostly too deep; formation energies were 0.5 eV off for Schottky and Frenkel pairs, nearly all in halides, and a like calculation of neutral oxygen vacancies was 0.8 eV off. All those tests but the oxygen vacancies' had VASP's energies for the supercells, and not our DFT code's. The cells weren't relaxed again in our DFT code, which would usually change the energies only slightly. A capture's relaxation and emission peak are more sensitive to that."}, "notes": ["Charges from +1 to −1 were calculated, in a supercell of 96 atoms whose images lie 10.3 Å apart. There, at one mean-value k-point, away from Γ, VASP relaxed eight defect structures with PBEsol, and then, with r²SCAN, the best at each charge that the defect held. A relaxation stops, often at its first step in the second functional, once it is predicted to gain under 4 meV more in the first or 8 meV in the second, and that gain is counted. One that runs out of steps may have up to 50 meV left. The size correction (after Kumagai and Oba) uses a static permittivity of 20 to 37 by axis.", "This Al has no valence electron left to give once the defect's charge is −1, so at +1 the further holes are on the host's atoms, some of which may have formed a new bond. Only the nearest neighbours are listed, so longer bonds may be left out. In such a compound of Ti, HSE06's gap may be too wide as well as too narrow, and the levels' depths err with it. The edges' error also passes into the formation energies of charged states, and of those with a shallow or localised carrier.", "The remaining notes are on the crystal's structure and ground state.", "The gap in r²SCAN is typically 20 to 30% too narrow, by our tests."], "caution": "Some of these results are doubtful; see the notes after them.", "values": {"host_band_gap_eV": 4.06, "stable_charges": [1, -1], "transition_levels": [{"charges": "+1/-1", "above_valence_band_eV": 1.25, "below_conduction_band_eV": 2.81}], "formation_energy_with_fermi_level_at_valence_band_top_eV": {"+1": null, "0": 1.96, "-1": 2.92}, "formation_energy_with_fermi_level_in_mid_gap_eV": 0.89, "growth_for_these_energies": {"favours_the_defect": "most", "chemical_potentials_from_elements_at_0_K_eV": {"Al": -6.62, "Hf": -9.21}, "in_equilibrium_with": ["the phases into which the crystal would decompose, in its place", "O₂ gas at 1000 K and 1 bar", "solid TiO₂ from the Materials Project", "solid Al₂O₃ from the Materials Project"]}, "capture_of_a_carrier": {"charge_before": 0, "captures": "electron", "zero_phonon_line_eV": 3.1, "relaxation_energy_eV": 0.82, "mean_phonon_energy_meV": 66, "huang_rhys_factor": 12.4, "classical_barrier_to_nonradiative_capture_eV": 1.59, "emission_peak_if_radiative_eV": 2.28, "emission_width_at_300_K_eV": 0.59}}, "structure": {"cell": {"a": 4.891, "b": 5.16, "c": 9.853, "alpha": 91.16, "beta": 90.99, "gamma": 99.23}, "sites": [["Hf", "2i", 0.2148, 0.2923, 0.228], ["Ti", "2i", 0.2172, 0.2761, 0.7245], ["Ti", "2i", 0.2349, 0.7904, 0.5234], ["Ti", "2i", 0.2372, 0.7901, 0.0265], ["O", "2i", 0.0377, 0.0412, 0.3764], ["O", "2i", 0.0461, 0.0427, 0.8702], ["O", "2i", 0.0598, 0.5562, 0.3781], ["O", "2i", 0.0687, 0.5327, 0.881], ["O", "2i", 0.4231, 0.6312, 0.6524], ["O", "2i", 0.4411, 0.1368, 0.5934], ["O", "2i", 0.4409, 0.6567, 0.1605], ["O", "2i", 0.4441, 0.1448, 0.0863]], "relaxed_in": "r²SCAN", "starting_structure": "an ordered model of a disordered alloy, made by putting other elements into a structure from the Materials Project or the Crystallography Open Database and relaxing it with the learned potential PET-OMat"}, "ground_state": {"method": "r²SCAN", "program": "our DFT code", "energy_above_hull_meV_per_atom": 50, "magnetic_order": "none"}, "notes_on_the_results": {"notes": ["Aligned by the mean electrostatic potential, HSE06's valence-band top lies 0.63 eV below r²SCAN's, and its conduction-band bottom 0.57 eV above r²SCAN's, whose gap is 2.85 eV with the supercell's settings. These values leave out spin–orbit coupling, which hardly changes the ground state's gap. Unless it is said below, a deep level stays put while those edges move, so its depth changes by that edge's shift.", "The formation energies and levels are from single points in our DFT code with r²SCAN, at the same k-point, on the structures that VASP relaxed: the perfect cell's and the defect's at charges of +1, 0 and −1, and also as the trapped hole distorts it. The elements' energies are our DFT code's too, as the chemical potentials are. The structures, the spins, the orbitals that decide which states count and the relaxation that follows a capture are VASP's. So are r²SCAN's own gap and band edges above, and the energy by which the perfect crystal traps a carrier, which therefore compares only roughly with the energies here.", "The level (+1/−1) takes more than one electron at once (negative U), and there the charge 0 lies 0.29 eV higher.", "At a charge of −1, it has 6 O at 1.88 to 2.06 Å, where Hf had 7 O at 2.02 to 2.21 Å. At a charge of +1, it has 6 O at 1.85 to 1.95 Å, where Hf had 7 O at 2.02 to 2.21 Å, and lies 0.4 Å off the site, and one O atom has moved 1.0 Å off its site.", "These energies put the crystal 50 meV per atom above its competing phases of other formulas, so it is taken as level with them, which narrows the chemical potentials' range or fixes them.", "At a charge of 0 the defect can capture an electron from the conduction-band bottom, which frees 3.10 eV. The atoms then move, by 1.5 amu^½ Å in mass-weighted distance, and give 0.82 eV to phonons, so the emission peaks at 2.28 eV. Of that relaxation, 0.24 eV is the correction for the cell's size, mostly for the ions' polarisation beyond it. The motion and its forces are only those within the cell. By the forces that set off that motion, the phonons' mean energy is 66 meV, and so the Huang–Rhys factor is 12. That makes the band 0.55 eV wide at half its height in the cold, and 0.59 eV at 300 K. The two states' parabolas cross 1.6 eV up, which is the classical barrier to capture without light. Any error in HSE06's gap passes into these energies. This capture is at the level (0/−1), 0.96 eV above the valence-band top and 3.10 eV below the conduction-band bottom. That isn't among the levels above, since the state at a charge of 0 misses being stable by 0.29 eV where it comes nearest. In that state, with one unpaired electron and 54% of the atoms' spin on one O, it has 6 O at 1.87 to 2.02 Å, where Hf had 7 O at 2.02 to 2.21 Å, and lies 0.3 Å off the site. Stiff modes rule the phonons' mean energy, so the Huang–Rhys factor is a lower bound. The electron is taken from its band's edge, though by this method it first traps itself in this crystal, by 0.32 eV, which would lower the zero-phonon line by as much. In our tests in GaN, this method's emission peaks were 0.15 to 0.9 eV too low.", "O₂ is taken as no richer than at 1000 K and 1 bar, and all else is at 0 K. With the Fermi level less than 1.14 eV below the conduction-band bottom its energy is below zero, so it would form until it had pushed the Fermi level back. No growth is in equilibrium with so unstable a crystal. Its own atoms' chemical potentials are on average 0.05 eV higher than those that are used, and one element's may be several times that, which would shift the formation energies, but not the levels.", "With two or more holes, this defect may have a lower structure than the search found, since two O atoms can then bond, and not every pair was tried. So the values that this is likeliest to change aren't given, and the others are for the structures that were found."]}, "run_times": {"this_property": ["Our DFT code, r²SCAN single point, 6 runs: from 12 s (96 atoms, 1 k-point) to 3.1 min (96 atoms, 1 k-point, spin-polarised) on 4 vCPUs, summing to 7.2 min.", "Our DFT code, HSE06 single point with band energies (24 atoms, 50 k-points, bands at 5 k-points): 3.5 min on 16 vCPUs (AMD EPYC).", "Our DFT code, r²SCAN single point with band energies (24 atoms, 96 k-points, bands at 4 k-points): 9 s on 16 vCPUs (AMD EPYC).", "Our DFT code, r²SCAN single point with band energies (24 atoms, 96 k-points, bands at 14 k-points): 78 s on 4 vCPUs (Intel Xeon).", "Our DFT code, r²SCAN DFPT Γ-point phonons, permittivity and Born charges with their ground state (24 atoms, 64 k-points, 64-point k-mesh for the density and further k-points of its own for the field's response): 1.7 min on 16 vCPUs (AMD EPYC).", "pydefect, finite-size charge corrections, 20 runs: 2 to 4 s each on 4 vCPUs, summing to 53 s.", "Its runs, timed or not, include those on the perfect crystal, and any on an element, but not those behind its hull of competing phases."]}}